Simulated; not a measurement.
{"formula": "LaRh2In2", "space_group": "P4/nmm", "property": "optical response and colour of a metal", "method": {"name": "r²SCAN", "program": "dft", "known_error": "In our tests on 21 metals, its reflectance near 633 nm missed the measured one by 4 percentage points in the median, but by 19 to 28 in copper, TiN and AuAl₂, and in an earlier test by 38 in VN."}, "notes": ["The spectrum is that of independent particles, without local fields or spin–orbit coupling. The free electrons' damping isn't calculated, but taken as 0.1 eV. The transitions between bands are smeared by 0.1 eV, and their lifetimes, which would smooth peaks and dips, are left out.", "A reflectance is a flat surface's at normal incidence, and the colour is that of its mirror reflection in daylight. They and ε are means over polarisations. The film is free-standing and has that mean ε, and the sunlight is AM1.5G. The sphere is far smaller than the wavelength, and a value for a range is a mean over photon energy. The dip is the lowest clear local minimum from 390 to 750 nm, and its place is only rough.", "r²SCAN misplaces the f levels of La, so the transitions from or to them are unreliable.", "The lowest plasmon is taken as the first energy at which ε₁ rises through zero with an ε₂ under 2, or under 5 if that zero is sharp. The strongest peak of energy loss can lie far higher. Over 8 eV ε₁ often grazes zero, so the plasmon can be many eV wide, and another zero could have counted. Its energy hasn't been tested against measurement."], "structure": {"origin_choice": 2, "cell": {"a": 4.574, "c": 10.568}, "sites": [["La", "2c", 0.25, 0.25, 0.2302], ["Rh", "2a", 0.75, 0.25, 0], ["Rh", "2c", 0.25, 0.25, 0.6303], ["In", "2b", 0.75, 0.25, 0.5], ["In", "2c", 0.25, 0.25, 0.8756]], "relaxed_in": "r²SCAN", "starting_structure": "a calculated one from the Alexandria database"}, "values": {"unscreened_plasma_energy_of_free_electrons_eV": 3.64, "least_unscreened_plasma_energy_over_polarisations_eV": 2.82, "polarisation_of_plasmon_and_onset": "across c", "lowest_plasmon_eV": 11.3, "interband_onset_eV": null, "reflectance_percent": {"450 nm": 56, "550 nm": 58, "633 nm": 57, "650 nm": 56}, "permittivity_at_633_nm": {"ε1": -2.7, "ε2": 21}, "dip_in_reflectance": {"wavelength_nm": 720, "reflectance_percent": 53}, "interband_ε2": {"0.5 eV": 72, "0.75 eV": 52, "1 eV": 37, "1.25 eV": 28, "1.5 eV": 18, "2 eV": 21, "3 eV": 8.0, "5 eV": 5.9}, "plasmonic_quality_−ε1/ε2_at_633_nm": 0.13, "colour_CIELAB": {"L*": 81, "a*": -2, "b*": 2, "C*": 3}, "sunlight_absorbed_by_an_opaque_piece_percent": 40, "daylight_through_a_10_nm_film_percent": 25, "width_of_hyperbolic_range_eV": 0.0, "absorption_of_a_small_sphere_in_water_um2_per_um3": {"400 to 700 nm": 21, "700 to 1350 nm": 6.0}, "mean_interband_ε2_from_800_to_2500_nm": 40}, "ground_state": {"method": "r²SCAN", "program": "dft", "energy_above_hull_meV_per_atom": 83, "magnetic_order": "none"}, "notes_on_the_results": {"notes": ["The free electrons' plasma energy is 3.64 eV (4.0 across c and 2.8 along c). The plasmon is given for light polarised across c, where the crystal conducts best. That polarisation's ε₁ first rises through zero at 4.80 eV, but with an ε₂ of 4.3 that is too damped to count as a plasmon. With such a loss a zero counts only if its width is under a fifth of its energy, and this one's width is 1.17 eV. The lowest zero that is sharp, or has little loss, is the plasmon at 11.30 eV.", "Up to 8 eV, the mean ε₂ of the transitions between bands has a local peak of 5.7 at 6.8 eV. For light polarised across c, the ε₂ of the transitions between bands is already over 1 at 0.3 eV, the lowest energy that is looked at, so no onset is given. A clear window, in which it stays under 1 just above the plasmon, is looked for only where the plasmon lies under 5 eV.", "At 633 nm, depending on the polarisation, it reflects 59% across c and 54% along c, a contrast of 5 points.", "Between 0.5 and 5 eV, a small sphere of it in water absorbs with its most prominent peak at 4.64 eV, where its cross-section for each volume is 78 μm² per μm³ and ε is −1.0 + 4.6i for the polarisation that absorbs most. The sphere's plasmon needs ε₁ near −3.5 and a small ε₂.", "From 5.49 eV to 6.73 eV, ε₁ is negative for one polarisation and positive for another, and that is the widest of several such stretches. But to count as hyperbolic it has to be larger in size than ε₂ in both, and no such range is 0.05 eV wide. Within that stretch it comes nearest at 6.12 eV, where ε is 1.7 + 5.7i across c and −1.6 + 5.1i along c."]}, "run_times": {"this_property": ["r²SCAN single point with independent-particle optics (10 atoms, 256 k-points, 128-point k-mesh for the optics, 183 bands, k·p interpolation between the k-points): 2.4 min on 4 vCPUs (AMD EPYC)."]}}